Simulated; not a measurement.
{"series": "Crystals of M(C7H9O2)3 (C7H9O2 is CC(=O)C1=C([O-])CCC1)", "what_changes": "the metal M, or the crystal's form", "about": "These values are gathered from the members' own records, and the series may have further members that aren't given here. A pair of members is compared in the methods that have both. The methods disagree on it if two put it in opposite orders, each by more than any stated margin, and it's otherwise too close to tell if one is within that margin. Signs are counted likewise. A percentage is null where the mean size is within the margin. Agreement between methods doesn't show that they're right.", "quantities": [{"quantity": "the static energy of sublimation, in kJ/mol", "methods_and_checks": ["Plane-wave PAW DFT in VASP 6.6.1, at 520 eV, without spin–orbit coupling. rev-vdW-DF2 relaxed the crystal, with its cell and in its starting symmetry unless a mode at Γ proved clearly unstable, and the free molecule. r²SCAN-D4, r²SCAN+rVV10 and, in all but the dearest crystals, PBE0-D4 are single points on those structures. The compound is taken to stay this crystal and to evaporate whole: melting, other crystal forms, the loss of a ligand and decomposition weren't calculated, so a value doesn't show that it can be sublimed. In a check against measurements, rev-vdW-DF2 met our marks for enthalpies and temperatures, but missed our mark for changes between like compounds. They're mostly halides, carbonyls, cyclopentadienyls and β-diketonates, with no amide or alkoxide. Some vibrations, single points and gases' shapes were redone after its first scores. On 69 measured crystals the enthalpy's mean error was 13% in rev-vdW-DF2, 13% in r²SCAN-D4, 19% in r²SCAN+rVV10 and 11% in PBE0-D4, with biases of +8%, +3%, +17% and +3%. Part of that is the measurements', as two of one compound differ by 13% on average, in the 39 that have several. In rev-vdW-DF2 the change between 92 like pairs was off by 14 kJ/mol (81% of its mean size), with the right sign in 40 of the 53 changes of 10 kJ/mol or more. On 29, the kelvins at which a measured pressure is reached were off by 8%, 12%, 8% and 12%, in that order of methods, and the pressures by a mean 1.0, 1.6, 1.0 and 1.7 powers of ten. For the 16 metal-organics, hypothetical packings included, log10 of the calculated pressure over the measured one averaged +1.2, +1.9, +0.1 and +2.4, and 9 M(acac)3's entropies of sublimation were 12 to 20% too high, which r²SCAN+rVV10's high enthalpies offset. Hypothetical packings were off by 24% in 25 enthalpies and 15% in 6 temperatures, in rev-vdW-DF2. The worst temperature, ZrBr4's, was off by -44%."], "members": [{"member": "Al(C7H9O2)3 in P2_1/c, COD 2234989", "rev-vdW-DF2": 188.7, "r²SCAN-D4": 172.1, "r²SCAN+rVV10": 196.0, "PBE0-D4": 163.8}, {"member": "Sc(C7H9O2)3 in P2_1/c, hypothetical, packed as its analogue in COD 2234989", "rev-vdW-DF2": 188.9, "r²SCAN-D4": 174.5, "r²SCAN+rVV10": 196.1, "PBE0-D4": 168.2}, {"member": "Cr(C7H9O2)3 in P2_1/c, hypothetical, packed as its analogue in COD 2234989", "rev-vdW-DF2": 189.3, "r²SCAN-D4": 175.1, "r²SCAN+rVV10": 197.9, "PBE0-D4": 168.1}, {"member": "Fe(C7H9O2)3 in P2_1/c, hypothetical, packed as its analogue in COD 2234989", "rev-vdW-DF2": 189.9, "r²SCAN-D4": 176.5, "r²SCAN+rVV10": 199.7, "PBE0-D4": 169.8}, {"member": "Ga(C7H9O2)3 in P2_1/c, hypothetical, packed as its analogue in COD 2234989", "rev-vdW-DF2": 189.4, "r²SCAN-D4": 175.0, "r²SCAN+rVV10": 197.3, "PBE0-D4": 168.9}, {"member": "Ru(C7H9O2)3 in P2_1/c, hypothetical, packed as its analogue in COD 2234989", "rev-vdW-DF2": 189.6, "r²SCAN-D4": 174.9, "r²SCAN+rVV10": 198.5, "PBE0-D4": 169.2}, {"member": "Rh(C7H9O2)3 in P2_1/c, hypothetical, packed as its analogue in COD 2234989", "rev-vdW-DF2": 187.8, "r²SCAN-D4": 173.3, "r²SCAN+rVV10": 196.0, "PBE0-D4": 168.0}, {"member": "In(C7H9O2)3 in P2_1/c, hypothetical, packed as its analogue in COD 2234989", "rev-vdW-DF2": 189.7, "r²SCAN-D4": 173.3, "r²SCAN+rVV10": 195.8, "PBE0-D4": 168.2}, {"member": "Ir(C7H9O2)3 in P2_1/c, hypothetical, packed as its analogue in COD 2234989", "rev-vdW-DF2": 188.4, "r²SCAN-D4": 172.3, "r²SCAN+rVV10": 196.0, "PBE0-D4": 167.4}], "agreement": {"margin": 2.0, "all methods": {"on_each_member's_sign": {"agree": 9, "disagree": 0}, "on_each_pair's_order": {"agree": 0, "disagree": 0, "too_close_to_tell": 36}}, "r²SCAN-D4 against rev-vdW-DF2": {"on_each_member's_sign": {"agree": 9, "disagree": 0}, "on_each_pair's_order": {"agree": 1, "disagree": 0, "too_close_to_tell": 35}, "mean_difference": -15.0, "mean_absolute_difference_as_percent_of_the_mean_size": 7.9, "mean_absolute_difference_in_changes_between_members_as_percent_of_their_mean_size": null}, "r²SCAN+rVV10 against rev-vdW-DF2": {"on_each_member's_sign": {"agree": 9, "disagree": 0}, "on_each_pair's_order": {"agree": 1, "disagree": 0, "too_close_to_tell": 35}, "mean_difference": 7.96, "mean_absolute_difference_as_percent_of_the_mean_size": 4.2, "mean_absolute_difference_in_changes_between_members_as_percent_of_their_mean_size": null}, "PBE0-D4 against rev-vdW-DF2": {"on_each_member's_sign": {"agree": 9, "disagree": 0}, "on_each_pair's_order": {"agree": 0, "disagree": 0, "too_close_to_tell": 36}, "mean_difference": -21.1, "mean_absolute_difference_as_percent_of_the_mean_size": 11.2, "mean_absolute_difference_in_changes_between_members_as_percent_of_their_mean_size": null}}}]}